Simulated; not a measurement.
{"formula": "La5Al5Sn", "space_group": "P-6m2", "property": "electric field gradients and quadrupole couplings", "method": {"name": "r²SCAN", "program": "dft", "known_error": "In our tests on 74 crystals, 83 quadrupole couplings of various elements lay typically 10% from the measured ones, and within 25% four times in five, though small ones can be far off."}, "notes": ["The gradients are for atoms at rest. Vzz is the tensor's principal value of largest size. A coupling is the size of eQVzz/h, for the isotope's tabulated quadrupole moment Q (Stone, IAEA, INDC(NDS)-0833, 2021). A site's number counts its element's sites in the structure's order.", "Spin–orbit coupling is left out, which can move the gradients at and beside Sn. In our tests it moved some heavy elements' by next to nothing, and Bi's in Bi₂Se₃ by over half.", "At La1, La2, La3 and Sn, a coarser mesh of k-points may change the gradient by up to a quarter, or by 0.04 × 10²¹ V/m² where it is small."], "values": {"sites": {"La1": {"Vzz_1e21_V_per_m2": -9.59, "asymmetry": 0.0, "isotope": "139La", "quadrupole_coupling_size_MHz": 47.8, "highest_NQR_line_MHz": 10.2}, "La2": {"Vzz_1e21_V_per_m2": -3.2, "asymmetry": 0.0, "isotope": "139La", "quadrupole_coupling_size_MHz": 15.9, "highest_NQR_line_MHz": 3.41}, "La3": {"Vzz_1e21_V_per_m2": -5.52, "asymmetry": 0.0, "isotope": "139La", "quadrupole_coupling_size_MHz": 27.5, "highest_NQR_line_MHz": 5.89}, "Al1": {"Vzz_1e21_V_per_m2": 1.02, "asymmetry": 0.0, "Vzz_axis": "along c", "isotope": "27Al", "quadrupole_coupling_size_MHz": 3.63, "highest_NQR_line_MHz": 1.09}, "Al2": {"Vzz_1e21_V_per_m2": 1.05, "asymmetry": 0.55, "Vzz_axis": "at right angles to c", "isotope": "27Al", "quadrupole_coupling_size_MHz": 3.72, "highest_NQR_line_MHz": 1.06}, "Sn": {"Vzz_1e21_V_per_m2": 3.11, "asymmetry": 0.0}}}, "structure": {"cell": {"a": 5.659, "c": 10.504}, "sites": [["La", "1a", 0, 0, 0], ["La", "2h", "1/3", "2/3", 0.3218], ["La", "2i", "2/3", "1/3", 0.2075], ["Al", "2g", 0, 0, 0.2956], ["Al", "3k", 0.8276, 0.1724, 0.5], ["Sn", "1c", "1/3", "2/3", 0]], "relaxed_in": "r²SCAN", "starting_structure": "a calculated one from the Alexandria database"}, "ground_state": {"method": "r²SCAN", "program": "dft", "energy_above_hull_meV_per_atom": 11, "magnetic_order": "none"}, "notes_on_the_results": {"notes": ["By Löwdin's projections, Al1's p orbital along the axis of Vzz holds 0.71 electrons, and the two across it 0.78 each on average; Al2's p orbital along the axis of Vzz holds 0.67 electrons, and the two across it 0.78 each on average. These counts move charge from anions to cations, so they compare only between sites with like neighbours, and to about 0.03 electron. In our tests an imbalance of under 0.2 electron followed the gradient poorly."]}, "run_times": {"this_property": ["r²SCAN single point with electric field gradients, 2 runs (11 atoms): 24 s (405 k-points) and 42 s (726 k-points) on 4 vCPUs (AMD EPYC).", "r²SCAN single point (11 atoms, 405 k-points): 28 s on 4 vCPUs (AMD EPYC).", "Together these used 6.3 vCPU-minutes."]}}